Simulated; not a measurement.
{"material": "amorphous Co₆₅B₂₅Si₁₀", "nominal_atomic_percent": {"B": 25.0, "Co": 65.0, "Si": 10.0}, "how_its_cells_were_made": "The learned potential PET-OMat-S 1.0 cooled 4 melts of about 100 atoms (starting temperature 2400 to 2600 K) at 66 to 73 K/ps, with its pressure corrected to DFT's, to 45% of their starting temperature, and then to 300 K in a few ps. VASP, in r²SCAN at one k-point, with collinear spin from a ferromagnetic start, then relaxed each glass's atoms and volume at 0 K. So fast a quench leaves more disorder than a real glass has, and the composition may really crystallise or unmix.", "cell": "Number 2 of 4. One cell's values scatter about the glass's.", "atoms_in_the_cell": {"B": 25, "Co": 65, "Si": 10}, "structure": {"method": "A learned potential's quench, relaxed in r²SCAN by VASP.", "cubic_cell_side_angstrom": 9.802, "positions_angstrom": {"B": [[7.37, 6.26, 9.78], [6.02, 3.03, 0.8], [3.8, 7.19, 5.03], [2.91, 7.71, 6.57], [0.36, 8.15, 8.16], [7.41, 9.52, 8.82], [3.54, 1.79, 7.76], [5.51, 5.81, 6.22], [0.68, 7.09, 9.56], [2.59, 3.72, 1.23], [5.72, 5.87, 9.21], [9.72, 0.75, 6.06], [6.48, 3.12, 7.4], [3.51, 6.37, 1.09], [8.07, 1.1, 2.63], [9.32, 1.97, 7.41], [8.88, 0.99, 4.42], [4.21, 8.98, 2.86], [3.08, 5.66, 4.28], [4.32, 8.66, 8.55], [9.74, 7.53, 1.58], [8.84, 3.54, 9.32], [4.48, 0.46, 1.74], [7.43, 8.08, 3.69], [2.88, 4.91, 8.12]], "Co": [[4.91, 2.15, 6.35], [8.79, 8.83, 5.27], [5.09, 5.72, 4.24], [6.23, 1.6, 2.21], [8.97, 9.12, 2.83], [8.56, 7.84, 9.25], [4.97, 4.55, 7.72], [3.6, 0.66, 9.48], [2.69, 3.37, 6.68], [0.63, 3.66, 0.88], [3.91, 6.64, 8.83], [1.22, 5.79, 2.58], [3.57, 4.8, 2.51], [7.11, 6.82, 5.34], [1.59, 6.82, 5.08], [1.74, 4.32, 4.52], [5.17, 2.46, 8.83], [3.47, 9.74, 7.0], [3.98, 3.61, 4.6], [9.68, 1.67, 9.48], [8.39, 3.91, 7.21], [6.6, 4.22, 5.61], [1.52, 1.3, 7.65], [5.98, 4.02, 2.58], [4.1, 2.4, 1.46], [0.53, 9.37, 0.5], [5.75, 0.19, 7.8], [7.55, 1.85, 8.61], [2.02, 5.39, 0.09], [5.49, 6.41, 1.65], [2.24, 8.62, 8.76], [5.05, 7.75, 6.74], [3.04, 9.0, 4.7], [9.17, 6.87, 3.65], [6.99, 0.29, 4.11], [6.19, 8.96, 2.08], [8.07, 0.27, 0.81], [4.12, 8.38, 0.85], [6.95, 4.25, 9.31], [3.41, 7.17, 3.0], [4.53, 4.53, 0.35], [9.25, 5.49, 8.97], [7.59, 1.72, 6.13], [6.09, 7.89, 9.3], [0.81, 3.65, 8.19], [9.05, 9.75, 7.72], [8.55, 5.14, 1.56], [7.74, 7.39, 1.62], [5.41, 8.15, 4.19], [1.22, 8.86, 6.45], [9.19, 6.91, 6.68], [0.14, 1.51, 2.25], [0.27, 2.69, 5.66], [8.07, 2.81, 1.26], [2.21, 2.51, 3.0], [3.49, 5.73, 6.3], [4.33, 1.04, 3.76], [1.6, 6.52, 7.74], [0.97, 0.53, 4.26], [1.92, 7.6, 1.16], [2.89, 3.12, 9.12], [2.49, 0.08, 2.18], [8.07, 2.72, 3.83], [7.04, 6.04, 7.62], [8.87, 4.9, 4.86]], "Si": [[1.87, 1.66, 0.71], [5.94, 2.45, 4.33], [0.71, 4.97, 6.4], [5.34, 0.03, 5.63], [7.3, 8.34, 7.1], [5.88, 0.6, 0.19], [7.15, 5.83, 3.32], [0.08, 3.76, 3.08], [1.24, 8.25, 3.31], [2.65, 1.55, 5.33]]}}, "density": {"method": "The volume that VASP's r²SCAN gave after the learned potential's quench.", "known_error": "Against 31 measured amorphous metals it was 3% high on average, and its root-mean-square error in a change was 9%.", "g_per_cm3": 7.73}}